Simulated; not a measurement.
{"material": "amorphous SiO₂/largely crystalline HfO₂ with an oxide layer of 75% Mo and 25% Ge", "family": "dipole layers between amorphous silica and largely crystalline hafnia", "design": {"dopant": "Ge", "codopant": "Mo", "share": 75}, "added_cations_1e14_per_cm2": {"Ge": 1.81, "Mo": 5.44}, "method": "Learned potentials made this structure. NEP89 quenched the two films, and PET-MAD relaxed them, and then, with every mass set to 25 u, melted the middle of the stack at 5000 K, held it at 3200 K for 4.5 ps, cooled it to 1400 K in 9 ps and then to 100 K, and relaxed it. r²SCAN at 500 eV (PAW, Γ point, dipole correction) then relaxed it for up to 12 steps, towards 0.12 eV/Å. Atoms tagged 0 stayed where the potentials put them, and those tagged 2 moved as one body. The undoped stacks' and crystalline oxides' values were calculated beforehand in the DFT code, with the same PAW files. A threshold shift is the vacuum step of a blank, which is the same stack with a layer of HfO₂, less this stack's.", "check_against_measurements": "This method missed its check: for six elements, differences between mean shifts were 0.32 V off, where 0.25 was allowed and predicting no change gives 0.44. That supports a large change's direction, and not its size. The other quantities are unchecked. No measured shift was compared for Ge. No measured shift was compared for Mo.", "limits": "There is no silicon channel, gate metal or fixed charge, and the layer was put at the interface by hand. The potentials have no explicit long-range electrostatics. PET-MAD's energies favour large dipoles more than r²SCAN's do, so it probably exaggerates differences between layers. The slab's free faces can set its gap. The melt's height is fixed by an assumed volume for each oxide, which the added thickness mostly repeats.", "note": "This is one small glass. Its step scatters from glass to glass by 0.6 to 1.2 V, depending on the layer, so only the mean of many is a prediction. A state's shares are as the DFT code divides it among the atoms, and another division would give other shares.", "zero_of_the_shifts": "The blank only adds HfO₂ to HfO₂, which should shift nothing, yet its vacuum step lies 0.26 ± 0.05 V from that of the stack with no layer, for an unknown cause. So the zero of these shifts is unsure by about that much, and those from the blank were mostly more negative than the measured ones. This layer's mean shift is negative from the blank and positive from the stack with no layer, so the calculation doesn't show which way it moves a threshold.", "threshold_shift_of_all_cells_V": {"mean": -0.179, "standard_error": 0.084, "cells": 123, "mean_from_the_stack_with_no_layer": 0.086}, "left_out_of_the_mean_because": "the gap was under 0.2 eV", "r2SCAN": {"vacuum_step_hafnia_less_silica_eV": -2.876, "slab_gap_eV": 0.031, "highest_filled_state_shares": {"O": 0.94, "Si": 0.05, "Hf": 0.0, "Ge": 0.0, "Mo": 0.0}, "lowest_empty_state_shares": {"O": 0.4, "Si": 0.01, "Hf": 0.01, "Ge": 0.01, "Mo": 0.57}, "threshold_shift_V": 1.459, "largest_force_left_eV_per_angstrom": 0.11, "dopants": {"Ge": {"effective_coordination_number": 4.45, "oxygen_bond_angstrom": 1.788, "share_of_its_oxygens_on_Si": 0.11, "share_of_its_oxygens_on_Hf": 0.33}, "Mo": {"effective_coordination_number": 3.67, "oxygen_bond_angstrom": 1.771, "share_of_its_oxygens_on_Si": 0.17, "share_of_its_oxygens_on_Hf": 0.25}}, "Si_O_Si_bridges": 45, "oxygens_on_one_Si": 6, "O_O_bonds": 0}, "structure_from_the_learned_potentials": {"cell_angstrom": [10.5, 10.5, 30.0], "elements": "O O O O O O Si O O O O O Si Si O O Si O O Si O O Si Si O O O Si O Si Si O O O O O Si O O O Si O O Si Si Si O Si Si Si Si Si O O Si Si O O O O O Si O O Si O O O O O O O Hf O Hf Hf O Hf Hf Hf O Hf O O O O O O O Hf Hf O Hf Hf O O O O Hf O O O Hf O O O O Hf O O O O O Hf O O O Hf Hf Hf O Hf O O O Hf Hf O O O O O O O O O O Hf Hf O O O Hf O O O O O O O O O Ge Mo O Ge Mo O O Mo O O O O O O Mo O O Mo O O O Mo", "tags": "110111010000111101000011111101010110011010100010111110011111100110000001211121212222122121212111212211212112111221112111122221221122122221211122111111111111111111111111111111", "positions_angstrom": [[8.389, 4.327, 11.094], [2.494, 10.249, 11.3], [5.738, 10.232, 6.143], [4.9, 6.427, 11.287], [2.364, 6.583, 11.605], [4.202, 2.508, 9.541], [6.43, 6.566, 7.372], [0.293, 5.151, 11.208], [1.25, 0.537, 7.256], [0.655, 1.933, 5.136], [3.642, 8.702, 6.582], [6.142, 5.999, 8.893], [4.529, 2.902, 11.058], [5.264, 7.03, 9.816], [10.023, 1.278, 8.854], [5.937, 0.566, 9.803], [0.728, 7.141, 7.772], [5.899, 2.182, 7.506], [9.621, 7.134, 5.226], [8.644, 1.46, 8.111], [10.139, 5.967, 7.53], [3.02, 0.403, 5.463], [3.65, 5.699, 12.026], [10.416, 1.885, 13.492], [3.056, 4.317, 16.337], [8.333, 1.796, 11.358], [8.335, 8.234, 13.566], [9.703, 7.361, 13.232], [0.461, 9.756, 5.031], [6.249, 9.79, 10.729], [0.999, 1.764, 8.293], [10.46, 7.675, 11.844], [2.16, 6.698, 7.12], [0.905, 7.178, 9.417], [6.112, 3.228, 11.106], [4.944, 6.432, 6.657], [1.363, 0.512, 5.64], [7.859, 2.622, 9.02], [9.362, 0.645, 13.302], [7.773, 0.113, 7.885], [5.099, 1.465, 8.652], [8.379, 9.39, 5.714], [5.36, 5.748, 17.428], [7.14, 9.61, 6.771], [4.124, 10.233, 6.521], [3.674, 7.267, 7.292], [4.135, 1.689, 12.062], [10.28, 2.947, 6.121], [0.882, 6.651, 10.938], [8.918, 0.367, 11.743], [1.248, 0.777, 11.076], [7.623, 2.994, 10.572], [9.187, 5.833, 13.174], [0.056, 8.493, 7.177], [9.87, 8.713, 5.724], [3.795, 0.126, 12.187], [1.15, 1.672, 12.452], [10.329, 10.476, 11.017], [3.635, 4.17, 11.538], [5.09, 9.738, 11.873], [9.856, 3.362, 13.137], [9.252, 5.818, 6.174], [8.962, 2.128, 6.659], [7.73, 9.826, 11.426], [9.57, 4.616, 12.146], [9.746, 4.379, 5.53], [3.961, 7.389, 8.887], [6.796, 8.162, 7.435], [7.65, 5.815, 6.579], [4.055, 0.388, 8.014], [0.745, 3.134, 7.436], [1.682, 1.686, 9.776], [5.223, 6.725, 23.439], [8.658, 4.291, 20.976], [5.274, 0.456, 19.696], [8.824, 5.814, 19.592], [5.222, 2.841, 24.912], [6.993, 8.405, 20.841], [3.472, 4.137, 24.542], [1.735, 0.474, 19.63], [1.723, 2.842, 24.915], [6.974, 9.388, 24.54], [10.473, 0.358, 23.154], [6.972, 2.888, 22.958], [4.683, 2.29, 17.027], [5.225, 8.094, 24.91], [5.222, 0.034, 24.964], [6.933, 9.803, 19.26], [3.47, 2.887, 22.958], [1.659, 5.836, 19.589], [3.473, 9.388, 24.54], [8.712, 9.556, 21.027], [6.97, 4.138, 24.542], [10.461, 3.188, 20.804], [0.012, 7.092, 19.378], [3.5, 9.896, 19.314], [3.473, 0.36, 23.15], [8.74, 1.759, 21.222], [8.72, 6.724, 23.44], [10.476, 8.138, 22.954], [1.732, 7.016, 21.277], [6.942, 1.767, 19.345], [10.473, 9.385, 24.541], [1.737, 1.762, 21.232], [3.474, 5.61, 23.153], [0.024, 4.608, 19.324], [5.209, 1.761, 21.301], [1.722, 6.724, 23.438], [9.156, 0.828, 17.368], [7.081, 3.697, 16.125], [3.244, 4.375, 18.946], [8.723, 8.093, 24.911], [8.722, 0.034, 24.969], [6.971, 3.126, 20.786], [1.782, 4.341, 21.058], [3.467, 6.954, 19.369], [10.473, 2.885, 22.96], [8.696, 0.49, 19.528], [10.475, 8.47, 20.858], [3.453, 3.194, 20.903], [0.028, 9.899, 19.336], [5.224, 1.474, 23.44], [3.474, 8.137, 22.956], [1.722, 5.283, 24.965], [5.222, 5.284, 24.967], [5.225, 5.87, 19.516], [1.722, 1.474, 23.442], [8.724, 2.843, 24.915], [6.977, 4.466, 18.993], [5.203, 7.03, 21.276], [8.719, 5.283, 24.968], [6.971, 5.61, 23.152], [7.188, 9.206, 16.042], [6.976, 8.138, 22.955], [1.722, 8.092, 24.909], [6.975, 0.362, 23.152], [1.723, 0.033, 24.968], [3.485, 8.406, 20.844], [10.472, 4.138, 24.544], [1.835, 1.928, 17.487], [5.239, 9.548, 21.134], [8.754, 7.036, 21.287], [8.724, 1.475, 23.443], [10.47, 5.61, 23.154], [1.32, 9.514, 16.658], [3.421, 10.254, 13.759], [6.162, 8.345, 10.043], [1.758, 9.554, 21.11], [5.183, 4.3, 20.84], [0.284, 1.757, 15.094], [5.798, 1.42, 14.461], [9.847, 3.464, 16.964], [3.852, 8.953, 14.858], [4.411, 1.333, 15.419], [3.166, 2.228, 14.708], [3.244, 3.028, 17.762], [2.596, 5.66, 15.259], [4.207, 10.049, 16.17], [1.198, 5.134, 14.535], [7.039, 5.056, 17.11], [10.479, 1.887, 19.246], [9.571, 8.094, 16.958], [8.647, 5.729, 17.516], [1.533, 6.459, 16.941], [0.181, 7.76, 14.466], [7.102, 6.426, 15.54], [10.464, 1.926, 16.916], [3.57, 1.918, 19.305], [6.967, 6.966, 19.42], [0.61, 7.994, 16.285], [2.766, 7.651, 15.16], [5.331, 8.189, 14.226], [3.702, 5.64, 13.712], [7.034, 8.039, 14.861]]}, "structure_after_r2SCAN": {"cell_angstrom": [10.5, 10.5, 30.0], "elements": "O O O O O O Si O O O O O Si Si O O Si O O Si O O Si Si O O O Si O Si Si O O O O O Si O O O Si O O Si Si Si O Si Si Si Si Si O O Si Si O O O O O Si O O Si O O O O O O O Hf O Hf Hf O Hf Hf Hf O Hf O O O O O O O Hf Hf O Hf Hf O O O O Hf O O O Hf O O O O Hf O O O O O Hf O O O Hf Hf Hf O Hf O O O Hf Hf O O O O O O O O O O Hf Hf O O O Hf O O O O O O O O O Ge Mo O Ge Mo O O Mo O O O O O O Mo O O Mo O O O Mo", "tags": "110111010000111101000011111101010110011010100010111110011111100110000001211121212222122121212111212211212112111221112111122221221122122221211122111111111111111111111111111111", "positions_angstrom": [[8.472, 4.438, 11.072], [2.576, 10.308, 11.324], [5.738, 10.232, 6.143], [5.033, 6.542, 11.272], [2.49, 6.654, 11.542], [4.282, 2.617, 9.438], [6.43, 6.566, 7.372], [0.396, 5.235, 11.216], [1.25, 0.537, 7.256], [0.655, 1.933, 5.136], [3.642, 8.702, 6.582], [6.142, 5.999, 8.893], [4.631, 3.001, 10.947], [5.314, 7.106, 9.775], [10.029, 1.27, 8.86], [5.947, 0.658, 9.761], [0.728, 7.141, 7.772], [5.93, 2.162, 7.389], [9.621, 7.134, 5.226], [8.644, 1.46, 8.111], [10.139, 5.967, 7.53], [3.02, 0.403, 5.463], [3.782, 5.788, 11.947], [10.522, 2.013, 13.418], [3.353, 4.566, 16.179], [8.477, 1.926, 11.338], [8.522, 8.444, 13.402], [9.85, 7.478, 13.196], [0.461, 9.756, 5.031], [6.305, 9.887, 10.663], [0.999, 1.764, 8.293], [10.655, 7.774, 11.845], [2.16, 6.698, 7.12], [0.938, 7.221, 9.398], [6.21, 3.313, 11.058], [4.944, 6.432, 6.657], [1.363, 0.512, 5.64], [7.916, 2.67, 9.001], [9.46, 0.772, 13.278], [7.773, 0.113, 7.885], [5.124, 1.515, 8.549], [8.379, 9.39, 5.714], [5.736, 6.02, 17.256], [7.14, 9.61, 6.771], [4.124, 10.233, 6.521], [3.674, 7.267, 7.292], [4.224, 1.798, 11.955], [10.28, 2.947, 6.121], [0.999, 6.717, 10.915], [9.003, 0.474, 11.712], [1.33, 0.825, 11.05], [7.723, 3.093, 10.534], [9.283, 5.97, 13.144], [0.056, 8.493, 7.177], [9.87, 8.713, 5.724], [3.902, 0.249, 12.135], [1.232, 1.797, 12.364], [10.416, 10.518, 11.031], [3.749, 4.269, 11.452], [5.184, 9.832, 11.852], [9.948, 3.495, 13.133], [9.252, 5.818, 6.174], [8.962, 2.128, 6.659], [7.791, 9.97, 11.35], [9.647, 4.732, 12.127], [9.746, 4.379, 5.53], [3.961, 7.389, 8.887], [6.796, 8.162, 7.435], [7.65, 5.815, 6.579], [4.055, 0.388, 8.014], [0.745, 3.134, 7.436], [1.747, 1.698, 9.732], [5.631, 7.258, 23.212], [9.076, 4.797, 20.805], [5.674, 0.949, 19.48], [9.204, 6.283, 19.381], [5.63, 3.374, 24.685], [7.395, 8.905, 20.602], [3.881, 4.67, 24.315], [2.145, 0.962, 19.44], [2.131, 3.374, 24.687], [7.382, 9.921, 24.312], [10.881, 0.891, 22.926], [7.381, 3.42, 22.73], [5.04, 2.543, 16.859], [5.634, 8.626, 24.683], [5.631, 0.566, 24.737], [7.337, 10.3, 19.047], [3.879, 3.419, 22.73], [2.045, 6.32, 19.283], [3.881, 9.92, 24.312], [9.12, 10.051, 20.807], [7.379, 4.67, 24.315], [10.868, 3.7, 20.588], [0.399, 7.583, 19.162], [3.895, 10.359, 19.097], [3.881, 0.892, 22.923], [9.149, 2.271, 21.009], [9.129, 7.256, 23.213], [10.884, 8.67, 22.726], [2.142, 7.528, 21.023], [7.34, 2.266, 19.146], [10.881, 9.918, 24.314], [2.137, 2.275, 21.028], [3.882, 6.142, 22.926], [0.399, 5.089, 19.108], [5.619, 2.266, 21.083], [2.131, 7.256, 23.21], [9.443, 1.362, 17.238], [7.51, 3.926, 16.096], [3.589, 4.769, 18.719], [9.132, 8.625, 24.684], [9.131, 0.567, 24.742], [7.374, 3.634, 20.573], [2.177, 4.859, 20.83], [3.888, 7.409, 19.134], [10.882, 3.418, 22.733], [9.084, 0.989, 19.33], [10.889, 8.965, 20.626], [3.836, 3.709, 20.681], [0.445, 10.394, 19.114], [5.632, 2.007, 23.212], [3.882, 8.669, 22.728], [2.131, 5.816, 24.738], [5.631, 5.816, 24.739], [5.655, 6.346, 19.299], [2.131, 2.006, 23.214], [9.132, 3.375, 24.688], [7.411, 4.963, 18.875], [5.619, 7.539, 21.052], [9.127, 5.816, 24.741], [7.38, 6.142, 22.925], [7.428, 9.426, 15.919], [7.385, 8.67, 22.727], [2.131, 8.624, 24.682], [7.384, 0.894, 22.925], [2.132, 0.565, 24.74], [3.883, 8.881, 20.601], [10.88, 4.67, 24.317], [2.241, 2.207, 17.317], [5.639, 10.047, 20.91], [9.143, 7.54, 21.06], [9.133, 2.007, 23.216], [10.879, 6.142, 22.927], [1.6, 9.751, 16.399], [3.6, 10.496, 13.749], [6.196, 8.441, 9.977], [2.167, 10.053, 20.908], [5.561, 4.806, 20.634], [0.551, 1.917, 14.972], [6.077, 1.568, 14.294], [10.434, 3.91, 16.683], [4.024, 9.188, 14.839], [4.707, 1.55, 15.274], [3.51, 2.499, 14.562], [3.628, 3.384, 17.563], [2.789, 5.902, 15.127], [4.487, 10.281, 16.107], [1.358, 5.373, 14.474], [7.44, 5.402, 16.892], [10.898, 2.381, 19.037], [9.812, 8.546, 16.984], [9.05, 6.07, 17.306], [1.79, 6.75, 16.958], [0.261, 7.859, 14.49], [7.414, 6.674, 15.339], [10.866, 2.309, 16.766], [3.961, 2.367, 19.136], [7.364, 7.475, 19.166], [0.793, 8.245, 16.247], [2.942, 7.861, 15.017], [5.482, 8.392, 14.187], [3.885, 5.782, 13.618], [7.226, 8.305, 14.702]]}, "run_times": ["melt and quench of 2 cells with the learned potential PET-MAD, 64 runs (174 atoms): 3,781 to 7,024 s each on 4 vCPUs (AMD EPYC, Intel Xeon).", "r²SCAN relaxation, 128 runs (174 atoms): 132 to 1,080 s each on 16 vCPUs (AMD EPYC, Intel Xeon).", "HSE06 single point, 3 runs (174 atoms): 662 to 1,084 s each on 16 vCPUs (AMD EPYC, Intel Xeon)."]}